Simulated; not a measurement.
{"formula": "Tl4CaCdO8", "space_group": "R3m", "property": "relaxed structure and formation energy", "method": {"name": "r²SCAN", "program": "our DFT code", "known_error": "On oxides and halides in our tests, it missed measured formation enthalpies by 0.07 eV per atom and volumes by 1% on average. Its competing phases and elements may have used any of our builds. Put on one zero, their energies agreed within 0.13 meV per atom in nine of ten, but about one magnetic run in fifty ended in another state."}, "notes": ["A learned potential took the relaxation's first steps, and DFT finished it. No distortion of lower symmetry was looked for, except any that an order of spins or orbitals brings, so the crystal may be unstable against one.", "The values with spin–orbit coupling rest on a further run, with no atom moved. All the others leave it out. In our tests on six compounds, our DFT code and VASP differed by 0.01 eV per atom on average in the coupling's effect on the formation energy.", "The hull is built from a list of measured and predicted phases of these elements, in the same method. Most of those were relaxed by a learned potential and then loosely by DFT, which in a few left the potential's cell as it was.", "Without spin–orbit coupling, which lowers free atoms of Tl, Pb, Bi and Po, the cohesive energy is too high.", "A label such as Tl1 counts that element's sites, in the structure's order.", "The formation energy is relative to hcp Tl, fcc Ca, hcp Cd and O₂ molecules.", "Our list of phases has no other structure of this formula, so none was compared."], "caution": "Some of these results are doubtful; see the notes after them.", "structure": {"cell": {"a": 6.755, "c": 16.36}, "sites": [["Tl", "3a", 0, 0, 0], ["Tl", "9b", 0.1638, 0.8362, 0.4544], ["Ca", "3a", 0, 0, 0.2421], ["Cd", "3a", 0, 0, 0.618], ["O", "3a", 0, 0, 0.379], ["O", "3a", 0, 0, 0.8643], ["O", "9b", 0.155, 0.845, 0.7078], ["O", "9b", 0.18, 0.82, 0.1969]], "relaxed_in": "r²SCAN", "before_relaxation": {"source": "a calculated one from the Alexandria database", "space_group": "R3m", "cell": {"a": 6.849, "c": 16.596}, "sites": [["Tl", "3a", 0, 0, 0], ["Tl", "9b", 0.1635, 0.8365, 0.4549], ["Ca", "3a", 0, 0, 0.2427], ["Cd", "3a", 0, 0, 0.6183], ["O", "3a", 0, 0, 0.3791], ["O", "3a", 0, 0, 0.8643], ["O", "9b", 0.1547, 0.8453, 0.7081], ["O", "9b", 0.1794, 0.8206, 0.1976]]}}, "values": {"formation_energy_eV_per_atom": -1.173, "energy_above_hull_meV_per_atom": 33, "cohesive_energy_eV_per_atom": 3.62, "band_gap_eV": 0.0, "states_at_fermi_level_per_eV_per_atom": null, "unenhanced_sommerfeld_coefficient_mJ_per_K2_per_mol_of_atoms": null, "density_g_per_cm3": 8.46, "volume_Å3_per_atom": 15.39, "magnetic_order": "none", "formation_energy_with_spin_orbit_eV_per_atom": -1.146, "band_gap_with_spin_orbit_eV": 0.0, "states_at_fermi_level_with_spin_orbit_per_eV_per_atom": null, "dimensions_of_bonding": 3, "is_polar": true, "nearest_neighbours_Å": {"Tl–O": 2.19, "Ca–O": 2.23, "Cd–O": 2.3}, "neighbours": {"Tl1": "4 O (3 at 2.19 and 1 at 2.22 Å) [TlO₄ tetrahedron]", "Tl2": "6 O at 2.23 to 2.35 Å [TlO₆ octahedron, angles 85 to 95°]", "Ca": "4 O (3 at 2.23 and 1 at 2.24 Å) [CaO₄ tetrahedron]", "Cd": "6 O (3 at 2.30 and 3 at 2.33 Å) [CdO₆ octahedron, angles 85 to 95°]", "O1": "1 Ca at 2.24 Å and 3 Tl at 2.28 Å", "O2": "4 Tl (1 at 2.22 and 3 at 2.35 Å)", "O3": "3 Tl (1 at 2.19 and 2 at 2.31 Å) and 1 Cd at 2.33 Å", "O4": "1 Ca at 2.23 Å, 2 Tl at 2.23 Å and 1 Cd at 2.30 Å"}, "shortest_distances_of_other_pairs_Å": {"Tl–Cd": 3.29, "Tl–Tl": 3.32, "Tl–Ca": 3.91, "Ca–Cd": 3.96}, "lowest_mixture_of_other_formulas": [{"formula": "Tl2O3", "space_group": "Ia-3", "share_of_atoms": 0.429, "formation_energy_eV_per_atom": -0.783, "structure_is_from": "the Materials Project"}, {"formula": "Tl2CaO4", "space_group": "Cmcm", "share_of_atoms": 0.4, "formation_energy_eV_per_atom": -1.493, "structure_is_from": "the Materials Project"}, {"formula": "CaCd5O6", "space_group": "C2/m", "share_of_atoms": 0.171, "formation_energy_eV_per_atom": -1.593, "structure_is_from": "OQMD"}], "energy_above_that_mixture_meV_per_atom": 33}, "notes_on_the_results": {"notes": ["Through its 4 O, Tl1 shares corners with 9 Tl (Tl–O–Tl 121 to 122°) and 3 Cd. Through its 6 O, Tl2 shares edges with 4 Tl and 2 Cd, and corners with 3 Tl (Tl–O–Tl 121 to 122°) and 3 Ca. Through its 4 O, Ca shares corners with 9 Tl and 3 Cd. Through its 6 O, Cd shares edges with 6 Tl, and corners with 3 Tl and 3 Ca.", "No lower state came from starting with parallel spins.", "It has no gap, as the valence and conduction bands overlap, by at least 0.04 eV.", "With spin–orbit coupling it has no gap, as the valence and conduction bands overlap by at least 0.03 eV. Without it there is none, as they overlap by at least 0.04 eV. The two overlaps come from different k-points, so a change in them needn't all be the coupling's.", "Its bands, in r²SCAN, touch or overlap only slightly, and that functional can close a real gap.", "No value is given for the states at the Fermi level or the Sommerfeld coefficient, since the states vary too steeply with energy there for an average to describe them."]}, "run_times": {"relaxation_and_ground_state": ["The learned potential PET-MAD, first guess at the structure, which DFT may not use (14 atoms): 10 s on 4 vCPUs (AMD EPYC).", "Our DFT code, r²SCAN single point, 5 runs (14 atoms): from 14 s (108 k-points, light settings) to 39 s (432 k-points) on 4 vCPUs (Intel Xeon), summing to 2.0 min.", "Our DFT code, r²SCAN relaxation (14 atoms, 6×6×6 k-mesh, 5 steps): 8 s on 16 vCPUs (AMD EPYC).", "Our DFT code, r²SCAN single point with band energies, 2 runs (14 atoms, 6×6×6 k-mesh): 17 s (bands at 111 k-points) and 28 s (bands at 360 k-points) on 16 vCPUs (Intel Xeon).", "Our DFT code, r²SCAN single point with band energies, 2 runs (14 atoms, 6×6×6 k-mesh): 28 s (bands at 11 k-points) and 36 s (bands at 21 k-points) on 4 vCPUs (Intel Xeon).", "Our DFT code, r²SCAN single point with density of states (14 atoms, 108 k-points, 864-point k-mesh for the density of states): 16 s on 16 vCPUs (Intel Xeon).", "Our DFT code, r²SCAN+SOC single point with density of states (14 atoms, 108 k-points, 864-point k-mesh for the density of states): 1.9 min on 16 vCPUs (Intel Xeon).", "Our DFT code, r²SCAN+SOC single point with band energies (14 atoms, 108 k-points, bands at 9 k-points): 18 s on 16 vCPUs (Intel Xeon).", "Together these used 66 vCPU-minutes."]}}